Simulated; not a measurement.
{"property": "core-level binding energies and their shifts (XPS)", "surface": "hydroxylated wurtzite ZnO(0001), with 5.6 bridging OH per nm²", "species": "SiCl4 (silicon tetrachloride), after a reaction on the surface. It is split into Cl3Si (bonded to the surface's O) and Cl (bonded to the surface's Zn). Within the adsorbate 1 Si–Cl bond opened. Within the slab 4 Zn–O and 1 O–H bonds opened and 1 O–H bond formed.", "structure_from": "r²SCAN+rVV10 in our DFT code relaxed it, after a search with a learned potential. That search was for the whole adsorbate and met this product on the way, so other products may lie lower, and the barrier to it wasn't calculated. In that functional it lies at -3.51 eV from the clean slab and the free adsorbate.", "series": ["Core levels of the products of the adsorption of the chlorosilanes on hydroxylated wurtzite ZnO(0001), with 5.6 bridging OH per nm², changing the number of Cl", "Core levels of the products of the adsorption of the compounds SiX4 on hydroxylated wurtzite ZnO(0001), with 5.6 bridging OH per nm², changing the ligands", "Core levels of the products of the adsorption of the compounds MCl4 on hydroxylated wurtzite ZnO(0001), with 5.6 bridging OH per nm², changing the central atom M", "Core levels of the products of the adsorption of SiCl4 on hydroxylated (0001) faces of semiconductors, changing the compound", "Core levels of the products of the adsorption of SiCl4 on hydroxylated crystalline oxides, changing the oxide"], "slab": "The slab was cut from the bulk crystal, with 4 bilayers, of which the lowest 2 are held. It has one OH for every two top Zn, at places that were sought with the learned potential PET-MAD and ranked in r²SCAN+rVV10. Its back has H on half of the O, which fills its bands. Here its cell has 12 H, 54 O, 48 Zn, Si and 4 Cl in all, on 1.08 nm², which makes 0.92 of the added species per nm². The slab is undoped, so the field of the crystal's spontaneous polarisation isn't screened by carriers.", "definition": "A binding energy is the energy that takes one electron out of that atom's core shell, with the other electrons relaxed and the nuclei held, as in the main line of an X-ray photoelectron spectrum (XPS). It counts from the clean face's vacuum level, with the substrate's own lines held where they are on the clean face, as spectra are aligned in practice. A measured spectrum counts from the sample's Fermi level, and so lies several eV lower, so it's the distances between the lines here, the substrate's included, that compare with one. A shift is this line less the other, so that a positive one is a higher binding energy. Its initial-state part is the change in the depth of the shell's Kohn–Sham level without a hole, and its final-state part is the rest, which is negative where the hole is better screened. Satellites, multiplets and vibrations are left out.", "method": "Plane-wave PAW DFT in VASP 6.6.1, in r²SCAN, HSE06 and PBEsol, all on that one structure, with a cutoff of 450 eV, real-space projectors, Gaussian smearing of 0.05 eV, the Γ point, and the Coulomb kernel cut off across the vacuum. The PAW files are H, O, Zn, Si_GW and Cl_GW. Each energy is the difference of two self-consistent total energies, with and without the hole (ΔSCF). The hole is spherical and has no spin, and the rest of the core is frozen. The runs have no spin. The electron leaves the slab. Our own classical correction turns the thin slab, with a hole in every cell, into a thick solid with one hole. It treats the hole as a charge in a layered dielectric (after Komsa and Pasquarello, Phys. Rev. Lett. 110, 095505, 2013), whose permittivity is the slab's own answer to a field in r²SCAN. With a hole the bands' fillings are held, with few or no empty bands, so VASP's warnings of too few bands and of their order are expected. The energy is minimised until a step gains under 3 meV, or for at most 16 steps (twice, if those still gain over 30), in PBEsol from the ground state's orbitals, and then in each other functional from the last one's. That aims at the state which grows out of the ground state, though where the hole pulls an empty level down, electrons can drift into it. Charges are Bader's, from critic2, and count the hole's own. They're only a rough guide to a shift, since a hole makes its atom's basin swell, and the border between two atoms of one element moves easily. So a species' gain of Bader electrons overstates what the hole draws from the slab, most of all where its atom is bonded to the surface. A bond here is a distance within about 0.4 Å of the sum of two covalent radii.", "scale": "The calculation gives only differences, so each functional is made to match one measured line of each element, which no shift depends on: Si 2p3/2 at 107.1 eV in SiH4 gas (our estimate from the 107.3 eV that Ozaki et al., 2016 give for Si 2p, which we take for the doublet's centre); Cl 2p3/2 at 207.39 eV in HCl gas (as given by Beach, 1985); Zn 2p3/2 at 1021.8 eV from the Fermi level in zinc (as given by the X-Ray Data Booklet), with HSE06 made to match r²SCAN on ZnMe2 gas instead; O 1s at 539.9 eV in H2O gas (as given by Ozaki et al., 2016). ", "known_errors": "Our lab check was on OH, water and small molecules on oxides, half of them on TiO₂. r²SCAN missed 14 measured shifts between two lines of one element in one sample by 0.30 eV on average, or 11% of their mean size (HSE06 by 0.31 eV and PBEsol by 0.29 eV), and by 1.1 at most, and had the right sign in 14 of the 14 of 0.2 eV or more. It missed 4 distances between lines of unlike elements by 0.34 eV on average, or 0.16% (HSE06 by 0.26 eV and PBEsol by 0.53 eV), and by 0.5 at most. That met our own marks. It had no case like this one, with such a species on this sort of substrate, so these values' errors may be larger. The scale of Zn is set in a metallic crystal, and carries over to other materials less well. On such scales r²SCAN's binding energies of gases were off from measurements by -0.1 to +0.1 eV for Sn, -1.2 to -0.3 eV for Ti, -1.1 to -0.3 eV for Cr, +0.3 to +0.4 eV for Fe and +0.2 to +0.9 eV for Co (at most 0.3%), and no other element was tested. A distance between such a line and another element's has that error too, and shifts between like compounds should be surer. On the molecules by which we chose the PAW files, r²SCAN's shifts differed on average from those of all-electron PySCF, whose whole core relaxes, by 0.18 eV for Si (7%; 6 molecules; 0.11 eV in the final-state part alone), 0.09 eV for Cl (3%; 7 molecules; 0.03 eV in the final-state part alone), 0.14 eV for Zn (6%; 3 molecules; 0.29 eV in the final-state part alone) and 0.03 eV for O (2%; 8 molecules; 0.05 eV in the final-state part alone). In tests on a few insulators and semiconductors, a line moved by 0.03 eV on average and 0.16 at most with the holes twice as far apart, at the same coverage (21 holes, in PBEsol); by 0.03 eV on average and 0.10 at most with a thicker slab (9 holes, in PBEsol); by 0.01 eV on average and 0.08 at most with a finer k-mesh (15 holes, in PBEsol); by 0.03 eV on average and 0.13 at most with a cutoff of 600 eV and exact projectors (9 holes, in r²SCAN). Between our thin slabs of one compound, the distance of the substrate's own lines from each other varies by up to about 0.4 eV (0.7 in SrTiO₃). No shift of a surface species from a free molecule was checked against measurements, and such a one also has the error of the face's vacuum level. The lines are for this coverage, and include the field of the species in the other cells. In three PBEsol tests outside metals, a quarter of the coverage moved a line by 0.14 to 0.37 eV, or 14 to 27% of the species' change to the vacuum level. A line also depends on its structure: bonds 0.02 Å shorter moved one molecule's Hf 4f by 0.22 eV.", "substrate": {"about": "Its own lines are of a hole on one atom near the clean slab's middle, which is only 5 Å under its outermost atoms, moved by their initial-state shifts to the mean of that element's atoms there.", "doubt": "This polar slab has a field of its own, which tilted the inner levels by about 0.14 eV a bilayer in a PBEsol test of one ending. That lowers the top's lines against the substrate's own by roughly 0.2 eV, which isn't taken out, and can be most of a shift.", "binding_energy_eV": {"Zn 2p3/2": {"r²SCAN": 1024.07, "HSE06": 1024.06, "PBEsol": 1024.09}, "O 1s": {"r²SCAN": 533.28, "HSE06": 533.11, "PBEsol": 533.52}}, "standard_deviation_of_those_atoms'_levels_in_r²SCAN_eV": {"Zn": 0.13, "O": 0.07}, "electronic_permittivity_in_the_slab's_middle_in_r²SCAN": 4.5, "change_of_the_vacuum_level_from_the_clean_face's_in_r²SCAN_eV": 1.74}, "lines": [{"line": "Si 2p3/2", "atom": "Si1", "which_is": "Si in Cl3Si, bonded to 3 Cl, and to O of the surface", "atoms_like_it_with_itself": 1, "bond_lengths_ang": {"Cl": [2.03, 2.06, 2.09], "surface O": [1.57]}, "height_over_the_clean_face's_outermost_heavy_atom_ang": 1.9, "binding_energy_eV": {"r²SCAN": 106.48, "HSE06": 106.56, "PBEsol": 106.26}, "shifts": [{"from": "free SiCl4's Si bonded to 4 Cl", "eV": {"r²SCAN": -3.72, "HSE06": -3.72, "PBEsol": -3.73}, "initial-state_part_in_r²SCAN_eV": -2.67, "final-state_part_in_r²SCAN_eV": -1.05}], "in_r²SCAN": {"bader_charge_without_and_with_the_hole_e": [2.98, 2.62], "species'_gain_of_bader_electrons_with_the_hole": 0.33, "correction_for_the_hole's_images_already_included_eV": 3.39}}, {"line": "Cl 2p3/2", "atom": "Cl2", "which_is": "Cl, bonded to Zn of the surface", "atoms_like_it_with_itself": 1, "bond_lengths_ang": {"surface Zn": [2.27]}, "hydrogen_bonds": ["accepted from O, 2.32 Å from the H"], "height_over_the_clean_face's_outermost_heavy_atom_ang": 0.9, "binding_energy_eV": {"r²SCAN": 201.27, "HSE06": 201.21, "PBEsol": 201.32}, "shifts": [{"from": "free SiCl4's Cl bonded to Si", "eV": {"r²SCAN": -5.44, "HSE06": -5.51, "PBEsol": -5.38}, "initial-state_part_in_r²SCAN_eV": -3.76, "final-state_part_in_r²SCAN_eV": -1.68}], "in_r²SCAN": {"bader_charge_without_and_with_the_hole_e": [-0.71, 0.03], "species'_gain_of_bader_electrons_with_the_hole": 0.22, "correction_for_the_hole's_images_already_included_eV": 3.14}}, {"line": "Cl 2p3/2", "atom": "Cl3", "which_is": "Cl in Cl3Si, bonded to Si", "atoms_like_it_with_itself": 3, "bond_lengths_ang": {"Si": [2.06]}, "height_over_the_clean_face's_outermost_heavy_atom_ang": 2.4, "binding_energy_eV": {"r²SCAN": 203.59, "HSE06": 203.59, "PBEsol": 203.54}, "shifts": [{"from": "free SiCl4's Cl bonded to Si", "eV": {"r²SCAN": -3.13, "HSE06": -3.13, "PBEsol": -3.16}, "initial-state_part_in_r²SCAN_eV": -1.98, "final-state_part_in_r²SCAN_eV": -1.15}], "in_r²SCAN": {"bader_charge_without_and_with_the_hole_e": [-0.76, 0.01], "species'_gain_of_bader_electrons_with_the_hole": 0.15, "range_of_the_like_atoms'_initial-state_shifts_from_this_one_eV": [-0.15, 0.21], "correction_for_the_hole's_images_already_included_eV": 3.44}}, {"line": "Zn 2p3/2", "atom": "Zn4", "which_is": "surface Zn bonded to 3 O, and to Cl of the species", "atoms_like_it_with_itself": 1, "bond_lengths_ang": {"O": [1.96, 1.96, 1.98], "species Cl": [2.27]}, "height_over_the_clean_face's_outermost_heavy_atom_ang": -1.3, "binding_energy_eV": {"r²SCAN": 1024.12, "HSE06": 1024.14, "PBEsol": 1024.11}, "shifts": [{"from": "the substrate's own line", "eV": {"r²SCAN": 0.05, "HSE06": 0.08, "PBEsol": 0.02}, "initial-state_part_in_r²SCAN_eV": 0.01, "final-state_part_in_r²SCAN_eV": 0.04}], "in_r²SCAN": {"bader_charge_without_and_with_the_hole_e": [1.24, 1.82], "correction_for_the_hole's_images_already_included_eV": 2.96}}, {"line": "O 1s", "atom": "O5", "which_is": "surface O bonded to Zn, and to Si of the species", "atoms_like_it_with_itself": 1, "bond_lengths_ang": {"Zn": [1.97], "species Si": [1.57]}, "hydrogen_bonds": ["accepted from O, 1.70 Å from the H"], "height_over_the_clean_face's_outermost_heavy_atom_ang": 0.7, "binding_energy_eV": {"r²SCAN": 534.31, "HSE06": 534.24, "PBEsol": 534.39}, "shifts": [{"from": "the substrate's own line", "eV": {"r²SCAN": 1.03, "HSE06": 1.12, "PBEsol": 0.86}, "initial-state_part_in_r²SCAN_eV": 0.1, "final-state_part_in_r²SCAN_eV": 0.93}], "in_r²SCAN": {"bader_charge_without_and_with_the_hole_e": [-1.5, -0.87], "correction_for_the_hole's_images_already_included_eV": 3.24}}, {"line": "O 1s", "atom": "O6", "which_is": "surface O bonded to 2 H and Zn", "atoms_like_it_with_itself": 1, "bond_lengths_ang": {"H": [0.98, 0.99], "Zn": [2.07]}, "hydrogen_bonds": ["donated to Cl, 2.32 Å from the H", "donated to O, 1.70 Å from the H"], "height_over_the_clean_face's_outermost_heavy_atom_ang": 0.7, "binding_energy_eV": {"r²SCAN": 536.36, "HSE06": 536.36, "PBEsol": 536.26}, "shifts": [{"from": "the substrate's own line", "eV": {"r²SCAN": 3.09, "HSE06": 3.24, "PBEsol": 2.73}, "initial-state_part_in_r²SCAN_eV": 1.25, "final-state_part_in_r²SCAN_eV": 1.84}], "in_r²SCAN": {"bader_charge_without_and_with_the_hole_e": [-1.33, null], "correction_for_the_hole's_images_already_included_eV": 3.14}}, {"line": "Zn 2p3/2", "atom": "Zn7", "which_is": "surface Zn bonded to 4 O", "atoms_like_it_with_itself": 3, "bond_lengths_ang": {"O": [1.97, 1.99, 2.01, 2.11]}, "height_over_the_clean_face's_outermost_heavy_atom_ang": -1.2, "binding_energy_eV": {"r²SCAN": 1024.63, "HSE06": 1024.68, "PBEsol": 1024.55}, "shifts": [{"from": "the substrate's own line", "eV": {"r²SCAN": 0.56, "HSE06": 0.62, "PBEsol": 0.46}, "initial-state_part_in_r²SCAN_eV": 0.35, "final-state_part_in_r²SCAN_eV": 0.21}], "in_r²SCAN": {"bader_charge_without_and_with_the_hole_e": [1.3, 1.87], "range_of_the_like_atoms'_initial-state_shifts_from_this_one_eV": [-0.19, 0.1], "correction_for_the_hole's_images_already_included_eV": 2.94}}], "agreement_of_the_functionals": {"shifts_whose_sign_they_agree_on": 6, "shifts_whose_sign_they_disagree_on": 0, "other_shifts_within_0.1_eV_of_zero_in_one_or_more": 1, "their_mean_span": "0.16 eV, or 7% of the shifts' mean size"}, "clean_face's_top_atoms'_binding_energies_in_r²SCAN_eV": ["O bonded to H and 3 Zn, 0.0 Å deep: 534.63", "Zn bonded to 5 O, 1.1 Å deep: 1024.53", "Zn bonded to 4 O, 1.4 Å deep: 1024.38", "O bonded to 4 Zn, 1.7 Å deep: 533.29", "O bonded to 4 Zn, 2.1 Å deep: 533.06"], "structure": {"about": "In Å, with z along the outward normal. The atoms with lines are numbered, and the rest of the species and the slab's nearest atoms follow.", "cell_ang": [[11.174, 0.0, 0.0], [-5.587, 9.677, 0.0], [0.0, 0.0, 25.0]], "atoms": ["Si1 0.00 0.00 0.00", "Cl2 -3.70 1.32 -0.92", "Cl3 1.85 -0.77 0.50", "Zn4 -3.43 1.06 -3.16", "O5 -0.66 -0.77 -1.20", "O6 -3.13 -1.81 -1.18", "Zn7 -0.62 2.83 -3.10", "Cl 0.40 2.00 -0.45", "Cl -1.12 -0.02 1.69", "H -3.60 -1.00 -0.92", "H -2.18 -1.52 -1.08", "O -5.30 1.01 -3.74", "O -2.40 2.55 -3.90", "Zn -0.55 -0.55 -3.15", "O -2.40 -0.50 -3.79", "O 0.46 4.41 -3.63", "O 0.37 1.15 -3.61", "Zn -3.41 -2.08 -3.22", "O -1.64 4.23 -1.90", "H -1.76 4.03 -0.97", "H -1.87 7.53 -0.94", "Zn -3.23 4.19 -3.20", "O 0.36 -2.27 -3.61", "H -7.39 1.07 -0.93", "Zn -5.24 1.04 -5.67", "Zn 0.39 4.33 -5.63", "Zn -0.75 5.95 -2.97", "Zn -2.44 -0.53 -5.76", "O -0.52 2.71 -6.32", "Zn 0.37 1.09 -5.63", "O -3.41 1.05 -6.42", "Zn -2.44 2.65 -5.83", "Zn -6.30 2.60 -2.97"]}, "run_times": ["the ground state of a slab in VASP, in PBEsol and then r²SCAN and then HSE06, with its answer to a field (119 atoms): 2,925 s on 16 vCPUs (Intel Xeon).", "a core hole of a slab in VASP, in PBEsol and then r²SCAN and then HSE06, 7 runs (119 atoms): 1,126 to 2,026 s each on 16 vCPUs (AMD EPYC, Intel Xeon)."]}